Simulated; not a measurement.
{"formula": "Zr3Ni", "space_group": "Cmcm", "property": "electric field gradients and quadrupole couplings", "method": {"name": "r²SCAN", "program": "our DFT code", "known_error": "In our tests on 74 crystals, 83 quadrupole couplings of various elements lay typically 10% from the measured ones, and within 25% four times in five, though small ones can be far off."}, "notes": ["The gradients are for atoms at rest. Vzz is the tensor's principal value of largest size. A coupling is the size of eQVzz/h, for the isotope's tabulated quadrupole moment Q (Stone, IAEA, INDC(NDS)-0833, 2021). A site's number counts its element's sites in the structure's order.", "The gradient at Ni is less sure than the known error says. In our repeats of gradients over 0.3 × 10²¹ V/m² that passed our other checks, our DFT code's and VASP's sizes differed by over a quarter at 17 of 48 sites of Ni and 12 of 44 of Ir, against 4% of all others."], "caution": "Some of these results are doubtful; see the notes after them.", "values": {"sites": {"Zr1": {"Vzz_1e21_V_per_m2": 1.96, "asymmetry": 0.93, "isotope": "91Zr", "quadrupole_coupling_size_MHz": 8.34, "highest_NQR_line_MHz": 2.23}, "Zr2": {"Vzz_1e21_V_per_m2": -3.01, "asymmetry": 0.42, "isotope": "91Zr", "quadrupole_coupling_size_MHz": 12.8, "highest_NQR_line_MHz": 3.71}, "Ni": {"Vzz_1e21_V_per_m2": 5.91, "asymmetry": 0.1, "Vzz_axis": "along a", "isotope": "61Ni", "quadrupole_coupling_size_MHz": 23.2, "highest_NQR_line_MHz": 11.6}}}, "structure": {"cell": {"a": 3.238, "b": 10.725, "c": 9.172}, "sites": [["Zr", "4c", 0, 0.0816, 0.25], ["Zr", "8f", 0, 0.3666, 0.0522], ["Ni", "4c", 0, 0.7762, 0.25]], "relaxed_in": "r²SCAN", "starting_structure": "a calculated one from the Alexandria database"}, "ground_state": {"method": "r²SCAN", "program": "our DFT code", "energy_above_hull_meV_per_atom": 5, "magnetic_order": "none"}, "notes_on_the_results": {"notes": ["By Löwdin's projections, Ni's d orbitals hold 8.79 electrons, and dxy + dx²−y² − (dxz + dyz)/2 − dz² is −0.02, with z along the axis of Vzz. These counts move charge from anions to cations, so they compare only between sites with like neighbours, and to about 0.03 electron. A positive imbalance makes Vzz more positive, but uneven p orbitals, which aren't counted, often outweigh it.", "At Zr1 and Zr2, a coarser mesh of k-points may change the gradient by up to a quarter, or by 0.04 × 10²¹ V/m² where it is small.", "Where the asymmetry is near 1, Vzz's sign and axis say little."]}, "run_times": {"this_property": ["Our DFT code, r²SCAN single point with electric field gradients, 2 runs (8 atoms): 13 s (1,176 k-points) and 23 s (2,520 k-points) on 16 vCPUs (AMD EPYC).", "Our DFT code, r²SCAN single point (8 atoms, 600 k-points): 37 s on 4 vCPUs (AMD EPYC).", "Together these used 12 vCPU-minutes."]}}